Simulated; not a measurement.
{"formula": "ZrRuSi", "space_group": "P-62m", "property": "shifts of the vibrations at Γ with pressure", "method": {"name": "harmonic modes at Γ, from force constants by perturbation theory in r²SCAN, in cells with 2% less and more volume, with the shape and atoms relaxed", "program": "The DFT code, with our own scripts for the modes and their slopes", "known_error": "In our only test on a metal, Sb, the slope was nearly twice the measured one, while in 14 insulators without moments, half of 62 measured slopes, all under 10 cm⁻¹ per GPa, were met within 0.4."}, "notes": ["A Grüneisen parameter is −d ln ν/d ln V, and a slope is that times the frequency over the bulk modulus, both at zero pressure and 0 K.", "In our tests, two codes' Grüneisen parameters differed by up to 0.15 for lines above 170 cm⁻¹, and mostly by up to 0.4 for those from 90 to 150, and none under 90 was compared. For a line near 90 cm⁻¹ that pressure softens fast, they were −5.9 and −4.4.", "In our tests on 20 non-magnetic metals in r²SCAN, 1.5 times the k-points along each axis changed the highest line's Grüneisen parameter by 3% or less in 18, and by 10 and 14% in the other two.", "The k-points can move a metal's low modes far: in our tests a denser mesh raised one by half in one metal, and made a large imaginary one real in another.", "The remaining notes are on the crystal's structure and ground state.", "A real form can lie above another if it is made at high pressure or temperature. DFT can also misrank two forms, as r²SCAN puts rutile above anatase, and hcp Co above bcc."], "caution": "Some of these results are doubtful; see the notes after them.", "structure": {"cell": {"a": 6.681, "c": 3.694}, "sites": [["Zr", "3f", 0.4146, 0, 0], ["Ru", "3g", 0.7559, 0, 0.5], ["Si", "1a", 0, 0, 0], ["Si", "2d", "1/3", "2/3", 0.5]], "relaxed_in": "r²SCAN", "starting_structure": "a measured one from the Crystallography Open Database"}, "values": {"highest_mode_slope_cm-1_per_GPa": 3.8, "highest_mode_gruneisen_parameter": 2.01, "least_gruneisen_parameter_of_modes_from_50_cm-1": 1.33, "modes": [{"frequency_cm-1": 104, "symmetry": "A2″", "allowed_in": "infrared", "gruneisen_parameter": 3.0, "slope_cm-1_per_GPa": 1.6, "kinetic_energy_and_motion": "Ru 44%, Zr 42%"}, {"frequency_cm-1": 133, "symmetry": "E′", "allowed_in": "Raman and infrared", "gruneisen_parameter": 2.2, "slope_cm-1_per_GPa": 1.4, "kinetic_energy_and_motion": "Zr 76%, Si 20%"}, {"frequency_cm-1": 147, "symmetry": "E″", "allowed_in": "Raman", "gruneisen_parameter": 2.4, "slope_cm-1_per_GPa": 1.7, "kinetic_energy_and_motion": "Ru 100%"}, {"frequency_cm-1": 165, "symmetry": "A1′", "allowed_in": "Raman", "gruneisen_parameter": 2.0, "slope_cm-1_per_GPa": 1.6, "kinetic_energy_and_motion": "Zr 100%"}, {"frequency_cm-1": 173, "symmetry": "A2′", "allowed_in": "neither Raman nor infrared", "gruneisen_parameter": 2.16, "slope_cm-1_per_GPa": 1.9, "kinetic_energy_and_motion": "Ru 88%"}, {"frequency_cm-1": 174, "symmetry": "E″", "allowed_in": "Raman", "gruneisen_parameter": 2.14, "slope_cm-1_per_GPa": 1.8, "kinetic_energy_and_motion": "Zr 100%"}, {"frequency_cm-1": 177, "symmetry": "E′", "allowed_in": "Raman and infrared", "gruneisen_parameter": 2.32, "slope_cm-1_per_GPa": 2.0, "kinetic_energy_and_motion": "Zr 50%, Ru 49%"}, {"frequency_cm-1": 212, "symmetry": "A2′", "allowed_in": "neither Raman nor infrared", "gruneisen_parameter": 1.33, "slope_cm-1_per_GPa": 1.4, "kinetic_energy_and_motion": "Zr 88%"}, {"frequency_cm-1": 217, "symmetry": "E′", "allowed_in": "Raman and infrared", "gruneisen_parameter": 1.35, "slope_cm-1_per_GPa": 1.4, "kinetic_energy_and_motion": "Ru 92%"}, {"frequency_cm-1": 244, "symmetry": "A1′", "allowed_in": "Raman", "gruneisen_parameter": 1.84, "slope_cm-1_per_GPa": 2.2, "kinetic_energy_and_motion": "Ru 100%"}, {"frequency_cm-1": 328, "symmetry": "A1″", "allowed_in": "neither Raman nor infrared", "gruneisen_parameter": 1.45, "slope_cm-1_per_GPa": 2.4, "kinetic_energy_and_motion": "Si 100%"}, {"frequency_cm-1": 344, "symmetry": "E′", "allowed_in": "Raman and infrared", "gruneisen_parameter": 1.58, "slope_cm-1_per_GPa": 2.7, "kinetic_energy_and_motion": "Si 85%; stretches Ru–Si"}, {"frequency_cm-1": 359, "symmetry": "E′", "allowed_in": "Raman and infrared", "gruneisen_parameter": 1.63, "slope_cm-1_per_GPa": 2.9, "kinetic_energy_and_motion": "Si 94%; stretches Ru–Si"}, {"frequency_cm-1": 363, "symmetry": "A2″", "allowed_in": "infrared", "gruneisen_parameter": 1.46, "slope_cm-1_per_GPa": 2.6, "kinetic_energy_and_motion": "Si 83%, Zr 17%"}, {"frequency_cm-1": 375, "symmetry": "E′", "allowed_in": "Raman and infrared", "gruneisen_parameter": 1.75, "slope_cm-1_per_GPa": 3.2, "kinetic_energy_and_motion": "Si 81%, Zr 17%; stretches Ru–Si"}, {"frequency_cm-1": 385, "symmetry": "A2″", "allowed_in": "infrared", "gruneisen_parameter": 2.01, "slope_cm-1_per_GPa": 3.8, "kinetic_energy_and_motion": "Si 90%; stretches Ru–Si"}], "bulk_modulus_GPa": 202, "percent_change_of_axes_for_1_percent_of_volume": {"a": 0.31, "c": 0.38}}, "ground_state": {"method": "r²SCAN", "program": "dft", "energy_above_hull_meV_per_atom": 10, "magnetic_order": "none"}, "notes_on_the_results": {"notes": ["If it's really a metal, free electrons largely hide the infrared lines.", "Its harmonic spectrum, by frozen waves, has a mode of 86i cm⁻¹ at L, so the crystal may distort at 0 K, and all of this is for the undistorted structure.", "The remaining notes are on the crystal's structure and ground state.", "The crystal lies 10 meV per atom above another structure of this formula, one built by analogy with a form of HfRuSi, in space group Ima2."]}, "run_times": {"this_property": ["r²SCAN relaxation in a fixed cell, 5 runs (9 atoms, 832 k-points): from 11 s (2 steps) to 21 s (4 steps) on 16 vCPUs, summing to 72 s.", "r²SCAN DFPT Γ-point phonons with their ground state, 3 runs (9 atoms, 832 k-points): 9.0 to 10 min each on 16 vCPUs (AMD EPYC), summing to 29 min.", "Together these used 8.0 vCPU-hours."]}}